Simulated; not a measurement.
{"formula": "Zn3(TeO3)2Cl2", "space_group": "C2/m", "property": "band gap", "method": {"name": "HSE06, without phonons or spin–orbit coupling, but for the values that name the coupling", "program": "dft", "known_error": "In our tests on crystals other than halides to which it gave 4 to 6 eV, HSE06 missed 14 measured band gaps by 0.4 eV on average, nearly always too narrow, and 28 edges of absorption by as much, either way."}, "notes": ["HSE06's band edges were sought on its k-mesh, at points where the ground state's bands lie at or near their edges, and where its own levels pointed to a narrower gap. So a place that symmetry doesn't fix is usually taken from those bands, and is only rough.", "The change that spin–orbit coupling makes to the gap is from HSE06 made self-consistent with it.", "Coordinates of k are in the reciprocal axes of the conventional cell."], "values": {"band_gap_eV": 4.08, "gap_type": "indirect, but nearly direct", "valence_top_at": "near k = (0.01, 0.43, −0.01)", "conduction_bottom_at": "near k = (0, 0.37, 0)", "least_direct_gap_eV": 4.09, "least_direct_gap_at": "near k = (0, 0.37, 0)", "band_gap_with_spin_orbit_eV": 4.07, "least_direct_gap_with_spin_orbit_eV": 4.08}, "structure": {"cell": {"a": 9.338, "b": 6.47, "c": 7.762, "beta": 109.85}, "sites": [["Zn", "2a", 0, 0, 0], ["Zn", "4i", 0.4249, 0, 0.1499], ["Te", "4i", 0.1575, 0, 0.7232], ["Cl", "4i", 0.2764, 0, 0.3455], ["O", "4i", 0.3614, 0, 0.8679], ["O", "8j", 0.0835, 0.1933, 0.8552]], "relaxed_in": "r²SCAN+rVV10", "starting_structure": "a calculated one from the Open Quantum Materials Database"}, "ground_state": {"method": "r²SCAN+rVV10", "program": "dft", "energy_above_hull_meV_per_atom": 46, "band_gap_eV": 2.98, "band_gap_with_spin_orbit_eV": 2.96, "magnetic_order": "none"}, "notes_on_the_results": {"notes": ["At their nearest, the two edges' k-points lie 0.06 Å⁻¹ apart."]}, "run_times": {"this_property": ["HSE06 single point with band energies, 2 runs (13 atoms): 13 s (18 k-points, bands at 2 k-points) and 40 s (48 k-points, bands at 3 k-points) on 16 vCPUs (Intel Xeon).", "HSE06+SOC single point with band energies (13 atoms, 18 k-points, bands at 2 k-points): 2.2 min on 16 vCPUs (Intel Xeon).", "Together these used 50 vCPU-minutes."]}}